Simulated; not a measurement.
{"formula": "CaZrV2O7", "space_group": "C2", "property": "magnetocrystalline anisotropy and orbital moments", "method": {"name": "r²SCAN with spin–orbit coupling, by second variation with a local stand-in for r²SCAN's exchange–correlation kernel in the spins' response", "program": "dft", "known_error": "Our tests hardly cover such a crystal, and so don't give its error."}, "notes": ["These values belong to the calculated collinear order, which may well not be the real one, and another order would have others.", "Orbital moments are means over a site's atoms, within atomic spheres, in second variation, and positive where parallel to the atom's spin.", "The finest k-mesh has 1,080 points, with 92 empty bands and a smearing of 0.05 eV.", "The anisotropy is for 0 K, and includes the dipolar energy. We haven't tested the orbital moments against measurements.", "An element's sites are numbered as they come in the structure.", "The remaining notes are on the crystal's structure and ground state.", "r²SCAN+U can choose the wrong magnetic order, or give one to a crystal that really has none.", "A U can give moments to a compound with one d electron that really has none, as it does the metal SrVO₃, and VO₂, whose ions really pair."], "caution": "Some of these results are doubtful; see the notes after them.", "values": {"anisotropy_constant_MJ_per_m3": 0.0009, "anisotropy_energy_meV_per_magnetic_atom": 0.0004, "hard_axis": "[1 0 −0.43]", "direction_is_clear_of_the_known_error": false, "spin_magnetisation_T": 0.15, "orbital_moments_μB": {"spins along [0.37 0 1]": {"V": -0.021}, "spins along b": {"V": -0.019}}}, "structure": {"cell": {"a": 6.618, "b": 9.144, "c": 5.087, "beta": 100.35}, "sites": [["Ca", "2a", 0, 0, 0], ["Zr", "2a", 0, 0.6185, 0], ["V", "4c", 0.2434, 0.3058, 0.4042], ["O", "2b", 0, 0.2854, 0.5], ["O", "4c", 0.0838, 0.7973, 0.2754], ["O", "4c", 0.2049, 0.4712, 0.2105], ["O", "4c", 0.247, 0.6443, 0.7958]], "relaxed_in": "r²SCAN+U (U = 1 eV on V)", "starting_structure": "a calculated one from the Open Quantum Materials Database"}, "ground_state": {"method": "r²SCAN+U", "program": "dft", "energy_above_hull_meV_per_atom": 92, "magnetic_order": "ferromagnetic", "kind_of_order_is_decided_in_this_method": false}, "notes_on_the_results": {"notes": ["These values may be far off, even in sign, since it is an insulator whose V has 0 of one spin's d orbitals, and none of the other's, over 80% full.", "Spin–orbit coupling is added to the collinear state by second variation. In r²SCAN the spin moments within atomic spheres are V 0.76, O1 −0.12 μB. This calculation leaves out the U, so its moments and gap differ from the ground state's. Without spin–orbit coupling, and on a rough k-mesh, the gap is about 0.5 eV.", "The easiest direction comes out as [0.37 0 1]. Spins along b cost 0.0004 meV per magnetic atom more, and along [1 0 −0.43], the hardest, 0.0562. The barrier between the first two is K = 0.0009 MJ/m³, to within about 0.0066 from the k-points and their smearing. K is too near its error, so which direction is easier isn't settled.", "In meV per magnetic atom, the energy along b less that along [0.37 0 1] is made of +0.0002 from spin–orbit coupling in second variation and +0.0002 from the dipolar fields of every atom's moment, an anion's too (without a sample's shape). Half the change in each element's spin–orbit energy is Ca +0.0000, Zr +0.0013, V −0.0010, O +0.0000. That splits what two elements cause together equally between them, and would add up to the first part if second order were exact.", "The anisotropy field 2|K|/M would be 0.0147 T and the hardness 0.22, but no field, magnetic hardness or energy product is given as a value, since K's sign isn't settled.", "The elements' parts nearly cancel, so second variation may be far off a self-consistent result.", "The remaining notes are on the crystal's structure and ground state.", "The crystal's relaxation moved far from the starting structure.", "The magnetic order is undecided, since the lowest states are too close to rank with confidence.", "The gap depends on the order: in r²SCAN+U and on the same k-points, another state, with opposed spins and no net moment, has a gap that is 0.23 eV wider."]}, "run_times": {"this_property": ["r²SCAN single point with force-theorem magnetic anisotropy, 2 runs (11 atoms, 135 k-points, spin-polarised): 33 s and 2.0 min (1,080-point k-mesh for the non-self-consistent bands) on 16 vCPUs (AMD EPYC).", "pymatgen, Ewald sums of magnetic dipoles: 1 s on 4 vCPUs (AMD EPYC).", "Together these used 40 vCPU-minutes."]}}